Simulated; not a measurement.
{"formula": "WC", "space_group": "P-6m2", "property": "dilute substitutional solute", "of": {"solute": "Sc", "on_the_site_of": "W"}, "method": {"name": "r²SCAN supercell, relaxed in a fixed cell and corrected for its strain", "program": "dft", "known_error": "In pure non-magnetic metals, plain r²SCAN missed 22 measured heats of solution by 0.13 eV on average and up to 0.5, 32 changes of volume by 0.6 Å³ and up to 3.8, with transition metals' the worst, and 18 bindings with a vacancy by 0.07 eV and up to 0.2, and all three heats at saturation were 0.3 to 0.7 eV too high; no compound was checked."}, "notes": ["One atom of Sc took the place of one of W in a supercell of 64 atoms that repeats every 9.6 Å, and the atoms were relaxed in the fixed cell.", "No site between the atoms was calculated. Each relaxation kept its starting symmetry, so a lower form with less would have been missed. Zero-point motion and the entropy of vibrations are left out.", "The values leave out spin–orbit coupling."], "structure": {"cell": {"a": 2.912, "c": 2.836}, "sites": [["W", "1a", 0, 0, 0], ["C", "1d", "1/3", "2/3", 0.5]], "relaxed_in": "r²SCAN", "starting_structure": "a measured one from the Crystallography Open Database"}, "values": {"replaces": "W", "heat_of_solution_from_its_element_eV": 1.42, "chemical_potential_of_the_replaced_atom_for_that_heat_from_its_element_eV": -0.35, "heat_of_solution_at_saturation_eV": 2.97, "change_of_volume_Å3_per_solute_atom": 3.2}, "ground_state": {"method": "r²SCAN", "program": "dft", "energy_above_hull_meV_per_atom": 0, "magnetic_order": "none"}, "notes_on_the_results": {"notes": ["Its heat of solution on W is 1.42 eV, counted from hcp Sc (space group P6_3/mmc, ferromagnetic in r²SCAN, unlike the real metal; the moments lower it by about 40 meV per atom). That is for the growth of the host that favours the solute most, with a chemical potential, counted from the element at 0 K, of −0.35 eV for W, in equilibrium with elemental C. At saturation the heat on W is 2.97 eV, with chemical potentials, counted from the elements at 0 K, of −1.20 eV for Sc and 0.00 eV for W, in equilibrium with solid ScWC₂ from our own calculations. The higher that is, the less dissolves there. The other elements' sites weren't calculated, and may be cheaper.", "Relaxing moves the nearest atoms: 6 C by 0.08 Å outwards on average. By the cell's stress and the host's bulk modulus, each atom of Sc would swell the crystal by 3.2 Å³, or 30% of a mean atom's volume. For the fixed cell's strain, 0.01 eV has been taken off its energy there. The Sc has next to no moment."]}, "run_times": {"this_property": ["Choice of a supercell: 3 s on 16 vCPUs (AMD EPYC).", "r²SCAN single point, 3 runs (2 atoms, 6,912 k-points): 9 to 16 s each on 4 vCPUs (Intel Xeon), summing to 40 s.", "r²SCAN single point, 2 runs (64 atoms): 60 s (3×3×3 k-mesh, spin-polarised) and 92 s (6×6×6 k-mesh) on 16 vCPUs (AMD EPYC).", "r²SCAN relaxation in a fixed cell, 2 runs (64 atoms, 3×3×3 k-mesh): 31 s (4 steps) and 42 s (5 steps) on 16 vCPUs (AMD EPYC).", "Together these used 63 vCPU-minutes.", "Its runs, timed or not, include those on the perfect crystal, but not any shared ones behind its elements' energies and its competing phases."]}}